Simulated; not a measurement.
{"formula": "SrRuIn4", "space_group": "Cmcm", "property": "relaxed structure and formation energy", "method": {"name": "r²SCAN", "program": "dft", "known_error": "On alloys and other crystals with few anions or none in our tests, it missed measured formation enthalpies by 0.05 eV per atom and volumes by 1.5% on average. Its competing phases and elements may have used any of our builds. Put on one zero, their energies agreed within 0.13 meV per atom in nine of ten, but about one magnetic run in fifty ended in another state."}, "notes": ["A learned potential took the relaxation's first steps, and DFT finished it. No distortion of lower symmetry was looked for, except any that an order of spins or orbitals brings, so the crystal may be unstable against one.", "The hull is built from a list of measured and predicted phases of these elements, in the same method. Most of those were relaxed by a learned potential and then loosely by DFT, which in a few left the potential's cell as it was.", "In our tests the cohesive energies of 22 transition metals missed by 0.4 eV per atom on average, and a compound carries its elements' errors in proportion.", "The states at the Fermi level are averaged over about 0.1 eV.", "A label such as In1 counts that element's sites, in the structure's order.", "The formation energy is relative to fcc Sr (ferromagnetic in r²SCAN, unlike the real metal; the moments lower that metal by about 8 meV per Sr atom), hcp Ru and tetragonal In.", "Our list of phases has no other structure of this formula, so none was compared."], "structure": {"cell": {"a": 4.515, "b": 17.474, "c": 7.455}, "sites": [["Sr", "4c", 0, 0.3772, 0.25], ["Ru", "4c", 0, 0.7256, 0.25], ["In", "4a", 0, 0, 0], ["In", "4c", 0, 0.5736, 0.25], ["In", "8f", 0, 0.1879, 0.0504]], "relaxed_in": "r²SCAN", "before_relaxation": {"source": "a calculated one from the Alexandria database", "space_group": "Cmcm", "cell": {"a": 4.551, "b": 17.498, "c": 7.554}, "sites": [["Sr", "4c", 0, 0.3759, 0.25], ["Ru", "4c", 0, 0.7256, 0.25], ["In", "4a", 0, 0, 0], ["In", "4c", 0, 0.5721, 0.25], ["In", "8f", 0, 0.1875, 0.0508]]}}, "values": {"formation_energy_eV_per_atom": -0.296, "energy_above_hull_meV_per_atom": 123, "cohesive_energy_eV_per_atom": 3.24, "band_gap_eV": 0.0, "states_at_fermi_level_per_eV_per_atom": 0.68, "unenhanced_sommerfeld_coefficient_mJ_per_K2_per_mol_of_atoms": 1.61, "density_g_per_cm3": 7.32, "volume_Å3_per_atom": 24.51, "magnetic_order": "none", "dimensions_of_bonding": 3, "is_polar": false, "nearest_neighbours_Å": {"Ru–In": 2.66, "In–In": 2.98, "Sr–In": 3.38}, "neighbours": {"Sr": "13 In at 3.38 to 3.83 Å and 2 Ru at 3.48 Å", "Ru": "7 In (1 at 2.66, 2 at 2.70 and 4 at 2.78 Å) and 2 Sr at 3.48 Å", "In1": "8 In (4 at 3.20, 2 at 3.30 and 2 at 3.73 Å) and 4 Sr at 3.63 Å [distorted cuboctahedron]", "In2": "1 Ru at 2.66 Å, 8 In (4 at 3.20 and 4 at 3.36 Å) and 3 Sr (1 at 3.43 and 2 at 3.83 Å) [distorted cuboctahedron]", "In3": "3 Ru (1 at 2.70 and 2 at 2.78 Å), 6 In at 2.98 to 3.36 Å and 3 Sr (2 at 3.38 and 1 at 3.63 Å)"}, "lowest_mixture_of_other_formulas": [{"formula": "SrIn2", "space_group": "P6_3/mmc", "share_of_atoms": 0.5, "formation_energy_eV_per_atom": -0.621, "structure_is_from": "the Materials Project"}, {"formula": "RuIn3", "space_group": "P4_2/mnm", "share_of_atoms": 0.444, "formation_energy_eV_per_atom": -0.243, "structure_is_from": "the Materials Project"}, {"formula": "Ru", "share_of_atoms": 0.056}], "energy_above_that_mixture_meV_per_atom": 123}, "notes_on_the_results": {"notes": ["No lower state came from starting with parallel or opposed spins."]}, "run_times": {"relaxation_and_ground_state": ["The learned potential PET-MAD, first guess at the structure, which DFT may not use (12 atoms): 10 s on 4 vCPUs (Intel Xeon).", "r²SCAN single point, 3 runs (12 atoms): from 20 s (144 k-points, light settings) to 34 s (36 k-points, spin-polarised) on 4 vCPUs (Intel Xeon), summing to 77 s.", "r²SCAN single point, 8 runs: from 12 s (12 atoms, 144 k-points, spin-polarised, light settings) to 46 s (24 atoms, 96 k-points, spin-polarised, light settings) on 16 vCPUs (Intel Xeon), summing to 3.3 min.", "r²SCAN relaxation, 2 runs (12 atoms): 21 s (160 k-points, 5 steps) and 24 s (360 k-points, 4 steps) on 16 vCPUs (Intel Xeon).", "r²SCAN single point with band energies (12 atoms, 162 k-points, bands at 152 k-points): 25 s on 16 vCPUs (Intel Xeon).", "Together these used 77 vCPU-minutes."]}}